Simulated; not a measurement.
{"formula": "Pt2Si", "space_group": "P-62m", "property": "dilute substitutional solute", "of": {"solute": "P"}, "method": {"name": "r²SCAN supercell, relaxed in a fixed cell and corrected for its strain", "program": "dft", "known_error": "In pure non-magnetic metals, plain r²SCAN missed 22 measured heats of solution by 0.13 eV on average and up to 0.5, 32 changes of volume by 0.6 Å³ and up to 3.8, with transition metals' the worst, and 18 bindings with a vacancy by 0.07 eV and up to 0.2, and all three heats at saturation were 0.3 to 0.7 eV too high; no compound was checked."}, "notes": ["One atom of P took the place of one of Si or Pt in a supercell of 54 atoms that repeats every 9.7 Å, and the atoms were relaxed in the fixed cell. Each of four unlike sites was calculated.", "An element's sites are numbered in the order in which the structure lists them.", "The values leave out spin–orbit coupling.", "The remaining notes are on the crystal's structure and ground state.", "A real form can lie above another if it is made at high pressure or temperature. DFT can also misrank two forms, as r²SCAN puts rutile above anatase, and hcp Co above bcc."], "values": {"heat_of_solution_from_its_element_eV": null, "heat_of_solution_at_saturation_eV": null, "change_of_volume_Å3_per_solute_atom": null}, "structure": {"cell": {"a": 6.473, "c": 3.612}, "sites": [["Pt", "3f", 0.3814, 0, 0], ["Pt", "3g", 0.7238, 0, 0.5], ["Si", "1a", 0, 0, 0], ["Si", "2d", "1/3", "2/3", 0.5]], "relaxed_in": "r²SCAN", "starting_structure": "a calculated one from the Materials Project"}, "ground_state": {"method": "r²SCAN", "program": "dft", "energy_above_hull_meV_per_atom": 122, "magnetic_order": "none"}, "notes_on_the_results": {"notes": ["With the P on Si2, a check fails. Of the 18 atoms over 5.2 Å away, it moves 3 by more than the 0.5 Å that is allowed. The largest such move is Si's 0.90 Å, so the supercell may be too small for it, or the crystal unstable. The crystal itself has a lower form, into which the defect lets it relax. With the atom put back, the supercell of 54 atoms relaxes to 15 meV per atom under the crystal, or 0.80 eV in all. There Si has moved furthest, by 0.90 Å, and to within 0.1 Å the space group is P-3. It seems to shift the Fermi level of so small a supercell, which can make its energy far too high. With the P on Si1, a check fails. The crystal itself has a lower form, into which the defect lets it relax. With the atom put back, the supercell of 54 atoms relaxes to 4 meV per atom under the crystal, or 0.21 eV in all. There Pt has moved furthest, by 0.32 Å, and to within 0.1 Å the space group is R3c. In a metal, so small a gain may come from the sampling of k-points. So the numbers below are only as calculated, and none counts as a value.", "Its heat of solution on Si2 is −0.11 eV, counted from black P (space group Cmce; measured enthalpies usually start from red P or else from white P, which lies higher), so dissolving it gives off heat. By these energies the host lies above a mixture of other phases, and so can't grow in equilibrium. The conditions that those would set stand in for its growth, with a chemical potential, counted from the element at 0 K, of −0.79 eV for Si. The heat would be 0.42 eV on Si1, 1.84 eV on Pt1 and 2.42 eV on Pt2. At saturation the heat on Si2 is 0.75 eV, with chemical potentials, counted from the elements at 0 K, of −0.87 eV for P and −0.79 eV for Si, in equilibrium with solid Pt₅Si₂ from our own calculations, solid Pt₆Si₅ from the Materials Project and solid PtP₂ from the Materials Project. That heat depends on how stable solid Pt₅Si₂ really is, for which only a predicted structure was used. The higher the heat at saturation, the less dissolves. The host lies 49 meV per atom above its competing phases of other formulas, and is taken as level with them for the chemical potentials, which is a convention: setting them by the host and some of those phases could move a heat by many times that much.", "With the P on Si2, relaxing moves the nearest atoms: 9 Pt by between 0.20 Å inwards and 0.17 Å outwards. The P ends 0.90 Å off the site, and as nearest neighbours has 6 Pt at 2.36 Å. By the cell's stress and the host's bulk modulus, each atom of P would hardly change the crystal's volume, by 0.0 Å³. The solute is set against the supercell relaxed without it, which lies 0.80 eV under the undistorted crystal. This state has no moments, and no run started with one on the solute.", "With the P on Pt1, a check fails. Of the 21 atoms over 5.0 Å away, it moves 2 by more than the 0.5 Å that is allowed. The largest such move is Si's 0.82 Å, so the supercell may be too small for it, or the crystal unstable. The crystal itself has a lower form, into which the defect lets it relax. With the atom put back, the supercell of 54 atoms relaxes to 15 meV per atom under the crystal, or 0.80 eV in all. There Si has moved furthest, by 0.90 Å, and to within 0.1 Å the space group is P-3. It seems to shift the Fermi level of so small a supercell, which can make its energy far too high. With the P on Pt2, a check fails. The crystal itself has a lower form, into which the defect lets it relax. With the atom put back, the supercell of 54 atoms relaxes to 15 meV per atom under the crystal, or 0.80 eV in all. There Si has moved furthest, by 0.90 Å, and to within 0.1 Å the space group is P-3. It seems to shift the Fermi level of so small a supercell, which can make its energy far too high. That bears only on a much dearer site's figure.", "No site between the atoms was calculated. Each cell was relaxed again after the P had been pushed 0.3 Å off its place, so that no symmetry could hold it. That lowered the cell's energy by 0.18 eV for the lone P on Si1, 0.11 eV for the lone P on Pt1 and 0.30 eV for the lone P on Pt2, and the results above are for those forms. A lower form may still have been missed. Zero-point motion and the entropy of vibrations are left out.", "The remaining notes are on the crystal's structure and ground state.", "The crystal lies 122 meV per atom above another structure of this formula, a measured one (COD 1539010) in space group I4/mmm."]}, "run_times": {"this_property": ["Choice of a supercell: 3 s on 16 vCPUs (AMD EPYC).", "r²SCAN single point (9 atoms, 1,050 k-points): 90 s on 4 vCPUs (Intel Xeon 6975P-C).", "r²SCAN single point, 23 runs: from 29 s (9 atoms, 1,050 k-points) to 3.5 min (54 atoms, 175 k-points) on 16 vCPUs (AMD EPYC), summing to 46 min.", "r²SCAN relaxation in a fixed cell, 15 runs (54 atoms, 3×3×3 k-mesh): from 31 s (5 steps) to 3.8 min (18 steps) on 16 vCPUs (AMD EPYC), summing to 24 min.", "Together these used 19 vCPU-hours.", "Its runs, timed or not, include those on the perfect crystal, but not any shared ones behind its elements' energies and its competing phases."]}}